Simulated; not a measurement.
{"formula": "Rb2GeBr2Cl4", "space_group": "I4/mmm", "property": "refractive index and optical absorption", "method": {"name": "r²SCAN+rVV10 by independent particles, moved to HSE06's gap, without excitons, local fields, phonons or spin–orbit coupling", "program": "dft", "known_error": "In our tests on 54 crystals with direct gaps over 1.2 eV, it missed the refractive index measured below the gap by 3% on average, while Abbe numbers were about a quarter too high, and absorption near the edge was often only half the measured."}, "notes": ["The onsets share the error of HSE06's gap. In our tests on 31 oxides and halides of Zn, Cd, Ga, In, Ge, Sn or Sb, HSE06's gap was nearly always narrower than the measured one, by 0.55 eV on average.", "The remaining notes are on the crystal's structure and ground state.", "The gap of a halide in r²SCAN+rVV10 is typically 25 to 35% too narrow, by our tests."], "caution": "Some of these results are doubtful; see the notes after them.", "values": {"refractive_index_at_long_wavelengths": 1.82, "electronic_permittivity": 3.31, "refractive_index_at_589_nm": 1.87, "refractive_index_at_589_nm_by_polarisation": {"across c": 1.84, "along c": 1.92}, "birefringence_at_long_wavelengths": 0.056, "birefringence_at_589_nm": 0.075, "abbe_number": null, "onset_of_direct_absorption_at_1_per_μm_eV": 3.09, "onset_above_band_gap_eV": 0.6, "onset_of_direct_absorption_at_10_per_μm_eV": 3.96, "direct_absorption_at_589_nm_per_μm": 0, "efficiency_of_an_ideal_solar_cell_0.5_μm_thick_by_direct_absorption_percent": 3.0}, "structure": {"cell": {"a": 7.117, "c": 9.954}, "sites": [["Rb", "4d", 0, 0.5, 0.25], ["Ge", "2a", 0, 0, 0], ["Br", "4e", 0, 0, 0.2485], ["Cl", "8h", 0.23, 0.23, 0]], "relaxed_in": "r²SCAN+rVV10", "starting_structure": "a calculated one from the Alexandria database"}, "ground_state": {"method": "r²SCAN+rVV10", "program": "dft", "energy_above_hull_meV_per_atom": 6, "magnetic_order": "none"}, "notes_on_the_results": {"notes": ["Every transition is moved up by 0.83 eV, which makes the least direct gap 2.49 eV, as in HSE06. That is also its band gap.", "The transition across r²SCAN+rVV10's least direct gap, at Γ, is forbidden or nearly so: its Kane energy 2|p|²/m is under 0.01 eV. The first transition at that point whose mean Kane energy is 1 eV or more lies 0.62 eV higher.", "Direct absorption that is under 1 per μm, but can still matter in a thick piece, begins at the least direct gap of 2.49 eV.", "The polarisations' onsets lie close together: their spread, from where one reaches 1 per μm to where all do, is 0.03 eV.", "Up to 9 eV, the mean ε₂, smoothed by 0.1 eV, has peaks of 1.0 at 4.1 eV, 4.0 at 7.2 eV and 3.2 at 8.0 eV.", "The mean index rises by 0.0446 from 656 to 486 nm, for an Abbe number of 19.5, which doesn't count, since the crystal absorbs at or near those wavelengths.", "Sunlight (AM1.5G) offers 6.3 mA/cm² above the band gap of 2.49 eV, of which a film 500 nm thick on a mirror, with no reflection at its front, absorbs 1.5. With only the radiative loss of a perfect absorber with that gap, a film's efficiency would be 3.0%.", "Spin–orbit coupling, which is left out, narrows the least direct gap by 0.11 eV, and may move the onsets by as much."]}, "run_times": {"this_property": ["HSE06 single point with band energies (9 atoms, 75 k-points, bands at 4 k-points): 18 s on 16 vCPUs (Intel Xeon).", "r²SCAN+rVV10 single point with independent-particle optics (9 atoms, 75 k-points, 83 bands, k·p interpolation between the k-points): 36 s on 4 vCPUs (Intel Xeon).", "r²SCAN+rVV10 single point with independent-particle optics (9 atoms, 75 k-points, 1 k-point for the optics, 17 empty bands): 23 s on 4 vCPUs (Intel Xeon).", "Together these used 8.7 vCPU-minutes."]}}